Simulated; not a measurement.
{"formula": "Nb3Sb2Te5", "space_group": "I-43m", "property": "point defect", "of": {"defect": "Te vacancy", "site": ["Te", "8c", 0.3368, 0.3368, 0.3368]}, "method": {"name": "HSE06 supercell at one k-point, with the atoms held where r²SCAN left them after a search in PBEsol, and corrected for its size", "program": "VASP 6.6.1, with our DFT code for the band gap and the permittivities, and pydefect 0.10.1 for the correction", "known_error": "Seven anion vacancies' levels were 0.5 eV from measured ones on average."}, "caution": "Some of these results are doubtful; see the notes after them.", "structure": {"cell": {"a": 9.892}, "sites": [["Nb", "12e", 0.3429, 0, 0], ["Sb", "8c", 0.1659, 0.1659, 0.1659], ["Te", "8c", 0.3368, 0.3368, 0.3368], ["Te", "12d", 0.25, 0.5, 0]], "relaxed_in": "r²SCAN", "starting_structure": "a calculated one from the Materials Project"}, "values": {"host_band_gap_eV": 1.25, "stable_charges": [2, 1, 0, -1, -2, -3], "transition_levels": [{"charges": "+2/+1", "above_valence_band_eV": 0.17, "below_conduction_band_eV": 1.08}, {"charges": "+1/0", "above_valence_band_eV": 0.57, "below_conduction_band_eV": 0.68}, {"charges": "0/-1", "above_valence_band_eV": 0.89, "below_conduction_band_eV": 0.36}, {"charges": "-1/-2", "above_valence_band_eV": 1.04, "below_conduction_band_eV": 0.21}, {"charges": "-2/-3", "above_valence_band_eV": 1.09, "below_conduction_band_eV": 0.16}]}, "ground_state": {"method": "r²SCAN", "program": "our DFT code", "energy_above_hull_meV_per_atom": 6, "magnetic_order": "none"}, "notes_on_the_results": {"notes": ["Charges from +2 to −4 were calculated, in a supercell of 60 atoms whose images lie 9.9 Å apart. There, at one mean-value k-point, away from Γ, VASP relaxed 21 defect structures with PBEsol, and then, with r²SCAN, the best at each charge that the defect held. A relaxation stops, often at its first step in the second functional, once it is predicted to gain under 4 meV more in the first or 8 meV in the second, and that gain is counted. One that runs out of steps may have up to 50 meV left. The size correction (after Kumagai and Oba) uses a static permittivity of 24. Of two sites it is on the one that is lowest at a charge of 0, by 0.39 eV in PBEsol. Its other charges were started only there, and on another site its levels may differ.", "VASP then ran HSE06 on seven of the defect's structures and on the perfect cell, with the atoms held. Those are the states that were stable in r²SCAN or might become so, and the hybrid hasn't tested any other charge. The valence-band top is the perfect cell's highest level, moved by r²SCAN's step from its k-point to the true top, and the gap of 1.2 eV is HSE06's by our DFT code. These values leave out spin–orbit coupling, which narrows the ground state's gap by 0.08 eV.", "As the Fermi level rises through the gap, the defect's charge goes from +2 to +1, then 0, then −1, then −2, then −3. (+2/+1) lies 0.17 eV above the valence-band top and 1.08 eV below the conduction-band bottom. (+1/0) lies 0.57 eV above the valence-band top and 0.68 eV below the conduction-band bottom. (0/−1) lies 0.89 eV above the valence-band top and 0.36 eV below the conduction-band bottom. (−1/−2) lies 1.04 eV above the valence-band top and 0.21 eV below the conduction-band bottom. (−2/−3) lies 1.09 eV above the valence-band top and 0.16 eV below the conduction-band bottom.", "Counting from the valence-band top, the study from r²SCAN's energies, in the same gap, has (+2/+1) at 0.22 eV; (+1/0) at 0.57 eV; (0/−1) at 0.86 eV; (−1/−2) at 1.02 eV; (−2/−3) at 1.23 eV.", "At a charge of 0, its 3 nearest Nb (at first 2.89 Å away) move about 0.05 Å outwards, and its 4 nearest Sb (at first 2.93 to 3.26 Å away) move by up to 0.2 Å outwards and 0.1 Å inwards. At a charge of −1, with one unpaired electron and 64% of the atoms' spin on one Sb and three Nb, its 3 nearest Nb (at first 2.89 Å away) move about 0.05 Å outwards, and its 4 nearest Sb (at first 2.93 to 3.26 Å away) move about 0.1 Å inwards. At a charge of +1, with one unpaired electron and 72% of the atoms' spin on three Nb, its 3 nearest Nb (at first 2.89 Å away) move about 0.05 Å outwards, and its 4 nearest Sb (at first 2.93 to 3.26 Å away) move by up to 0.2 Å outwards and 0.1 Å inwards. At a charge of −2, its 3 nearest Nb (at first 2.89 Å away) move about 0.05 Å outwards, and its 4 nearest Sb (at first 2.93 to 3.26 Å away) move by 0.1 to 0.3 Å inwards. At a charge of +2, its 3 nearest Nb (at first 2.89 Å away) move about 0.05 Å outwards, and its 4 nearest Sb (at first 2.93 to 3.26 Å away) move by up to 0.2 Å outwards and 0.1 Å inwards.", "That near the valence-band top, and at so high a charge, (+2/+1) may not lie in the gap at all, given the error of the correction for the cell's size. That near the conduction-band bottom, and at so high a charge, (−1/−2) and (−2/−3) may not lie in the gap at all, given the error of the correction for the cell's size.", "The charges −1 and −2 are stable by 0.08 eV at most, which is within this method's error, so they may not all be stable.", "The remaining notes are on the crystal's structure and ground state.", "Without spin–orbit coupling, a narrow gap in r²SCAN of a compound of Sb, Te, Hg or Tl can be too wide as well as too narrow."]}, "run_times": {"this_property": ["Our DFT code, HSE06 single point with band energies (20 atoms, 32 k-points, bands at 4 k-points): 3.6 min on 16 vCPUs (AMD EPYC).", "Our DFT code, r²SCAN single point with band energies (20 atoms, 4×4×4 k-mesh, bands at 4 k-points): 28 s on 4 vCPUs (AMD EPYC).", "Our DFT code, r²SCAN DFPT Γ-point phonons, permittivity and Born charges with their ground state (20 atoms, 4×4×4 k-mesh, further k-points of its own for the field's response): 3.5 min on 16 vCPUs (AMD EPYC).", "pydefect, finite-size charge corrections, 29 runs: 2 to 3 s each on 4 vCPUs, summing to 66 s.", "Its runs, timed or not, include those on the perfect crystal, and the semilocal search for the defect's structures."]}}